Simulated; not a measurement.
{"formula": "BiAsO4", "space_group": "P2_1/c", "property": "lattice thermal conductivity", "of": {"temperature_K": 300}, "method": {"name": "the phonons' Boltzmann equation with three-phonon, four-phonon and isotope scattering, and wave-like tunnelling between branches, on forces from r²SCAN", "program": "The DFT code, phono3py 4.13 and FourPhonon 1.3, with our own scripts for the force constants", "known_error": "In our test of r²SCAN near 300 K on 7 crystals with such strongly damped phonons, it was typically a factor of 1.4 from the measured value, and mostly too low."}, "notes": ["The conductivity is a mean over directions, for the perfect lattice as it is at 0 K, whether or not that survives to this temperature.", "The force constants were fitted to the forces in 70 randomly displaced supercells, with Born charges found by perturbation theory with r²SCAN.", "The strongest bonds set the cubic forces' share, which says little of a loosely held atom.", "The carriers' medians are weighted by the heat that each mode carries, and that of the free path needn't be the product of the other two. These medians follow whichever modes still carry the heat, so more scattering can raise them.", "Branches are counted from the lowest at each wavevector.", "The phonons' mesh has 245 wavevectors, and a listed mode's share of the heat is that of all its equivalent wavevectors together. The modes nearest Γ also stand for the longer waves that the mesh misses, so their shares, and those of the lowest frequencies, depend on the mesh.", "Tunnelling between branches is in the conductivity, and is left out of the shares of the heat and of the medians.", "The grains' walls are taken to scatter every phonon. The values by axis within one grain have the bulk crystal's tunnelling.", "Wavevectors q are in the reciprocal axes of the conventional cell.", "The vibrations are calculated without spin–orbit coupling, which can shift them with such heavy atoms.", "The remaining notes are on the crystal's structure and ground state.", "With spin–orbit coupling a gap in r²SCAN is usually too narrow, so it needn't be nearer the real one than the gap without."], "caution": "Some of these results are doubtful; see the notes after them.", "values": {"conductivity_W_per_m_K": 1.3, "conductivity_by_axis_W_per_m_K": {"a": 1.7, "b": 1.1, "c": 1.6}, "principal_conductivities_W_per_m_K": [1.1, 1.2, 1.7], "isotopically_pure_conductivity_W_per_m_K": 1.3, "conductivity_in_100_nm_grains_W_per_m_K": 1.2, "conductivity_by_axis_within_one_100_nm_grain_W_per_m_K": {"a": 1.5, "b": 1.0, "c": 1.4}, "frequency_below_which_heat_is_carried_in_100_nm_grains_cm-1": {"50%": 56, "90%": 363}, "percent_of_heat_by_the_lowest_three_branches_in_100_nm_grains": 49, "lattice_thermal_diffusivity_mm2_per_s": 0.58, "isochoric_heat_capacity_MJ_per_m3_K": 2.34, "heat_carriers": {"median_free_path_nm": 6.1, "median_speed_km_per_s": 1.8, "median_lifetime_ps": 3.3, "percent_of_heat_capacity_that_carries_half_the_heat": 1.0}, "frequency_below_which_heat_is_carried_cm-1": {"50%": 45, "90%": 349}, "percent_of_heat_by_frequency_cm-1": {"0 to 50": 54, "50 to 100": 16, "100 to 150": 7, "150 to 200": 5, "200 to 250": 3, "250 to 300": 2, "300 to 350": 3, "350 to 400": 3, "400 to 450": 2, "450 to 500": 2, "over 500": 3}, "percent_of_heat_by_branch": {"1": 22, "2": 17, "3": 16, "4": 2, "5": 1, "6": 2, "7 to 72": 39}, "modes_that_carry_the_most_heat": [{"branch": 3, "at": "q = (1/7, 0, 0)", "equivalent_wavevectors": 2, "frequency_cm-1": 40, "speed_km_per_s": 4.4, "lifetime_ps": 9.5, "percent_of_heat": 4.1}, {"branch": 1, "at": "q = (0, 1/7, 0)", "equivalent_wavevectors": 2, "frequency_cm-1": 15, "speed_km_per_s": 2.2, "lifetime_ps": 48, "percent_of_heat": 3.8}, {"branch": 3, "at": "q = (1/7, 1/7, 0)", "equivalent_wavevectors": 4, "frequency_cm-1": 45, "speed_km_per_s": 3.9, "lifetime_ps": 5.4, "percent_of_heat": 2.9}, {"branch": 3, "at": "q = (1/7, 0, −1/5)", "equivalent_wavevectors": 2, "frequency_cm-1": 42, "speed_km_per_s": 4.5, "lifetime_ps": 6.1, "percent_of_heat": 2.7}, {"branch": 1, "at": "q = (1/7, 0, 0)", "equivalent_wavevectors": 2, "frequency_cm-1": 19, "speed_km_per_s": 2.0, "lifetime_ps": 30, "percent_of_heat": 2.6}, {"branch": 1, "at": "q = (0, 0, 1/5)", "equivalent_wavevectors": 2, "frequency_cm-1": 21, "speed_km_per_s": 2.0, "lifetime_ps": 29, "percent_of_heat": 2.5}, {"branch": 2, "at": "q = (1/7, 0, −1/5)", "equivalent_wavevectors": 2, "frequency_cm-1": 23, "speed_km_per_s": 2.8, "lifetime_ps": 12, "percent_of_heat": 2.0}, {"branch": 1, "at": "q = (1/7, 0, −1/5)", "equivalent_wavevectors": 2, "frequency_cm-1": 22, "speed_km_per_s": 2.4, "lifetime_ps": 14, "percent_of_heat": 1.8}], "heat_capacity_weighted_anharmonic_linewidth_percent_of_frequency": 4.5, "cubic_forces_at_classical_thermal_displacements_percent_of_harmonic": 15, "four_phonon_percent_of_heat_carrying_phonons_scattering": 14, "tunnelling_percent_of_conductivity": 30}, "structure": {"cell": {"a": 6.744, "b": 7.206, "c": 8.301, "beta": 126.66}, "sites": [["Bi", "4e", 0.1971, 0.1323, 0.2824], ["As", "4e", 0.3137, 0.6636, 0.202], ["O", "4e", 0.1347, 0.6433, 0.6124], ["O", "4e", 0.1629, 0.5035, 0.2372], ["O", "4e", 0.3599, 0.6018, 0.0267], ["O", "4e", 0.3878, 0.2076, 0.1084]], "relaxed_in": "r²SCAN", "starting_structure": "a measured one from the Crystallography Open Database"}, "ground_state": {"method": "r²SCAN", "program": "dft", "energy_above_hull_meV_per_atom": 0, "magnetic_order": "none"}, "notes_on_the_results": {"notes": ["The direction of the lowest principal value lies along b.", "The conductivity would be 12% higher without four-phonon scattering, and unchanged in the relaxation-time approximation.", "Our own correction for the longest sound waves, which phono3py's mesh samples poorly, gives 11% of the conductivity.", "Tunnelling isn't calculated again for the mean values without four-phonon scattering, with one isotope of each element and in grains, but is held at 0.41 W/(m K).", "By the fitted force constants, the lowest optical mode at Γ is 51 cm⁻¹, with 94% of its kinetic energy on Bi; and the lowest mode of the waves that double the cell, at q = (0, 1/2, 1/2), is 41 cm⁻¹, with 92% of its kinetic energy on Bi.", "At 300 K its phonons are strongly damped. Heat then also shifts their frequencies, which is left out, and can change the value by a third or more.", "A separate calculation of its harmonic spectrum, by frozen waves, found no imaginary mode at its own wavevectors.", "The remaining notes are on the crystal's structure and ground state.", "Without spin–orbit coupling, a wide gap in r²SCAN of an oxide of Bi is typically within about 10% of the measured edge of absorption."]}, "run_times": {"this_property": ["Drawing of randomly displaced supercells: 3 s on 4 vCPUs (Intel Xeon).", "r²SCAN single point, 74 runs: from 9 s (72 atoms, 4 k-points) to 46 s (120 atoms, 2×2×2 k-mesh) on 16 vCPUs, summing to 26 min.", "r²SCAN DFPT permittivity and Born charges with their ground state (24 atoms, 36 k-points, further k-points of its own for the field's response): 29 s on 16 vCPUs (AMD EPYC).", "phono3py and FourPhonon, phonon Boltzmann transport with three-phonon scattering and randomly sampled four-phonon processes, after a fit of force constants to given forces (24 atoms, 245 three-phonon q-points): 8.7 min on 16 vCPUs (AMD EPYC).", "Together these used 9.3 vCPU-hours."]}}